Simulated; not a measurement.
{"formula": "URh2Ge2", "space_group": "I4/mmm", "property": "surface energy and work function", "of": {"face": "(1 0 1)", "terminations": ["Rh, with Ge at 0.49 Å beneath it as cut", "U, with Rh at 0.96 Å beneath it as cut"]}, "method": {"name": "r²SCAN on a slab", "program": "dft", "known_error": "In our r²SCAN tests on four faces of Fe and Ni, work functions were 0.25 to 1.0 eV too low, and Fe's mean surface energy matched measurement; other magnets' are untested."}, "notes": ["The slab was started in the crystal's magnetic order, and no other was tried at the face.", "Its f electrons can settle in other orbitals than the crystal's, which isn't checked directly. In our tests that moved a metal's surface energy by about 0.1 J/m², and made an oxide's far too high.", "The surface stress is rough: in our test on one face of a metal, it went from 0.8 to 1.9 N/m with the mesh and the thickness.", "The moments are sizes, for each element's outermost atoms, however deep those lie. Each is within a sphere whose radius is about 0.4 of its atom's shortest bond, so a change in that bond at the face changes the value by that alone.", "The cut breaks 17.4 U–Ge (3.19 Å), 17.4 U–Rh (3.30 Å), 8.7 Rh–Ge (2.46 Å) and 8.7 Rh–Rh (2.93 to 2.94 Å) bonds per nm², for the two new faces together.", "The slab's two sides differ, so its energy and stress are their means, and any pair of numbers is in the order of the terminations.", "The slab is bare and stoichiometric. A learned potential (PET-OMat) chose its cut and starting positions, from which r²SCAN relaxed it, with its middle held. A reconstruction may have been missed, and no other thickness was tried.", "The values leave out spin–orbit coupling.", "The remaining notes are on the crystal's structure and ground state.", "A partly filled 5f shell has several states in r²SCAN, and a calculation can end in one that is up to 0.1 eV per atom above the lowest, with another gap and another ranking of the magnetic orders. In our tests, r²SCAN's volumes for metals with moments on uranium ran from 4% too small to 7% too large.", "DFT can miss strong correlation in the 5f bands of uranium, so the real states at the Fermi level may be quite different.", "r²SCAN can give a metal moments that are too large, or that the real one lacks, and can choose the wrong order."], "caution": "Some of these results are doubtful; see the notes after them.", "structure": {"cell": {"a": 4.153, "c": 10.256}, "sites": [["U", "2a", 0, 0, 0], ["Rh", "4d", 0, 0.5, 0.25], ["Ge", "4e", 0, 0, 0.3785]], "relaxed_in": "r²SCAN", "starting_structure": "a calculated one from the Materials Project", "slab": {"atoms": 30, "thickness_A": 11.5, "surface_cell": {"a": 5.91, "b": 8.31, "gamma": 69.5}}}, "values": {"mean_surface_energy_J_per_m2": 1.51, "work_function_eV": [4.7, 2.53], "mean_tensile_surface_stress_averaged_over_directions_N_per_m": 0.8, "outer_atoms_move_out_from_slab_middle_A": [{"Rh": -0.44}, {"U": -0.23}], "moment_within_spheres_of_topmost_atoms_μB": [{"U": 2.07}, {"U": 2.53}], "their_moment_within_spheres_in_the_crystal_μB": [{"U": 2.49}, {"U": 2.49}]}, "ground_state": {"method": "r²SCAN", "program": "dft", "energy_above_hull_meV_per_atom": 0, "magnetic_order": "antiferromagnetic"}, "notes_on_the_results": {"notes": ["Those differ slightly, which adds to the error of any difference between the runs, and can by itself fail a check.", "Another cut of this face, which the learned potential puts about as low or lower, wasn't calculated to the end or failed a check.", "The remaining notes are on the crystal's structure and ground state.", "The ground state's moments on uranium are the spins alone, without the orbital moments that spin–orbit coupling brings. The real moments on uranium, and their order, may be quite different, and in many such metals they vanish."]}, "run_times": {"this_property": ["The learned potential PET-OMat, first guess at the structure, which DFT may not use (10 atoms): 9 s on 4 vCPUs (Intel Xeon).", "The learned potential PET-OMat, screening and relaxations of candidate slabs, 3 runs (at most 96 atoms): from 44 s (1 face) to 3.9 min (12 faces) on 16 vCPUs (AMD EPYC), summing to 5.7 min.", "r²SCAN relaxation in a fixed cell, 3 runs (spin-polarised, cell with vacuum): from 4.3 min (30 atoms, 35 k-points, 7 steps) to 23 min (60 atoms, 20 k-points, 7 steps) on 16 vCPUs, summing to 36 min.", "r²SCAN single point, 6 runs (spin-polarised): from 2.1 min (40 atoms, 49 k-points, cell with vacuum) to 26 min (60 atoms, 35 k-points, cell with vacuum) on 16 vCPUs, summing to 45 min.", "r²SCAN relaxation in a fixed cell, 2 runs (spin-polarised, cell with vacuum): 13 min (20 atoms, 49 k-points, 4 steps) and 70 min (40 atoms, 25 k-points, 5 steps) on 16 vCPUs (Intel Xeon).", "r²SCAN single point, 4 runs (spin-polarised): from 3.6 min (20 atoms, 637 k-points) to 23 min (40 atoms, 49 k-points, cell with vacuum) on 16 vCPUs, summing to 40 min.", "Together these used 56 vCPU-hours.", "These runs were for 5 cuts of its faces together."]}}